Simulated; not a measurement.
{"formula": "Tm5Ge3C", "space_group": "P6_3/mcm", "property": "electric field gradients and quadrupole couplings", "method": {"name": "r²SCAN", "program": "our DFT code", "known_error": "In our tests on 74 crystals, 83 quadrupole couplings of various elements lay typically 10% from the measured ones, and within 25% four times in five, though small ones can be far off."}, "notes": ["The gradients are for atoms at rest. Vzz is the tensor's principal value of largest size. A coupling is the size of eQVzz/h, for the isotope's tabulated quadrupole moment Q (Stone, IAEA, INDC(NDS)-0833, 2021). A site's number counts its element's sites in the structure's order.", "In our tests on five metals of lanthanides with 4f in the core, each relaxed in both codes, our DFT code's and VASP's gradients at atoms other than the lanthanide and Pt differed by up to a quarter, and small ones and their asymmetries by more.", "Any hyperfine field from the 4f moments of Tm is left out.", "The remaining notes are on the crystal's structure and ground state.", "Tm is calculated as trivalent, with its 4f electrons held in the core, so their moment and levels are left out. Its PAW file is pslibrary's, regenerated with an added f projector that was set by agreement with VASP."], "caution": "Some of these results are doubtful; see the notes after them.", "structure": {"cell": {"a": 8.309, "c": 6.37}, "sites": [["Tm", "4d", "1/3", "2/3", 0], ["Tm", "6g", 0.2197, 0, 0.25], ["Ge", "6g", 0.5896, 0, 0.25], ["C", "2b", 0, 0, 0]], "relaxed_in": "r²SCAN", "starting_structure": "a calculated one from the Materials Project"}, "values": {"sites": {"Tm1": {"Vzz_1e21_V_per_m2": null}, "Tm2": {"Vzz_1e21_V_per_m2": null}, "Ge": {"Vzz_1e21_V_per_m2": 9.72, "asymmetry": 0.2, "Vzz_axis": "along c", "isotope": "73Ge", "quadrupole_coupling_size_MHz": 46.1, "highest_NQR_line_MHz": 7.65}, "C": {"Vzz_1e21_V_per_m2": -1.18, "asymmetry": 0.0}}}, "ground_state": {"method": "r²SCAN", "program": "our DFT code", "energy_above_hull_meV_per_atom": 1, "magnetic_order_without_4f_moments": "none"}, "notes_on_the_results": {"notes": ["In 10²¹ V/m², Vzz comes out as −1.64 (asymmetry 0.00) at Tm1 and −14.2 (asymmetry 0.27) at Tm2. That isn't given as a value, since the 4f electrons are frozen as a round shell, which leaves out their own gradient.", "By Löwdin's projections, Ge's p orbital along the axis of Vzz holds 1.00 electrons, and the two across it 1.14 each on average. These counts move charge from anions to cations, so they compare only between sites with like neighbours, and to about 0.03 electron. In our tests an imbalance of under 0.2 electron followed the gradient poorly.", "At C, a coarser mesh of k-points may change the gradient by up to a quarter, or by 0.04 × 10²¹ V/m² where it is small."]}, "run_times": {"this_property": ["Our DFT code, r²SCAN single point with electric field gradients (18 atoms, 640 k-points): 20 s on 16 vCPUs (AMD EPYC).", "Our DFT code, r²SCAN single point with electric field gradients (18 atoms, 288 k-points): 37 s on 4 vCPUs (AMD EPYC).", "Our DFT code, r²SCAN single point (18 atoms, 288 k-points): 65 s on 4 vCPUs (AMD EPYC).", "Together these used 12 vCPU-minutes."]}}